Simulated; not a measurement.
{"formula": "Y2Mn2O7", "space_group": "Fd-3m", "property": "a calculation that gave no result", "of": {"calculation": "a search for hops in a learned potential", "settings": {"ion": "O", "by": "interstitial"}}, "method": {"name": "a search for hops in a learned potential, for the crystal as relaxed in r²SCAN+U (U = 1.7 eV on Mn)", "program": "UPET 0.3.1, and the DFT code"}, "notes": ["The remaining notes are on the crystal's structure and ground state.", "In our tests on oxides, the gap in r²SCAN with a U missed measured ones by 0.5 eV on average, and was about as often too wide as too narrow.", "r²SCAN+U can choose the wrong magnetic order, or give one to a crystal that really has none."], "structure": {"origin_choice": 2, "cell": {"a": 9.915}, "sites": [["Y", "16c", 0, 0, 0], ["Mn", "16d", 0.5, 0.5, 0.5], ["O", "8a", 0.125, 0.125, 0.125], ["O", "48f", 0.4218, 0.125, 0.125]], "relaxed_in": "r²SCAN+U (U = 1.7 eV on Mn)", "starting_structure": "a measured one from the Crystallography Open Database"}, "ground_state": {"method": "r²SCAN+U", "program": "dft", "energy_above_hull_meV_per_atom": 0, "magnetic_order": "ferromagnetic"}, "notes_on_the_results": {"notes": ["No barrier is given for interstitial O, since the learned potential PET-OMat lets the extra O bond to another, as a neutral atom would and an ion wouldn't, so it may have missed the ion's own hops. So DFT had no sound path to calculate. The search ran in the learned potential PET-OMat, in a supercell of 88 atoms that repeats every 9.9 Å, with the crystal's lattice held. The interstitial and its saddles were then relaxed again in a cell of 176 atoms (14.0 Å), whose energies are given. The potential has no notion of charge. The interstitial can rest in several forms. Form A is at (0.12, 0.12, 0.33), with 2 Y at 2.15 Å and 1 O at 1.40 Å. Form B, which is 0.04 eV higher, is at (0.06, 0.42, 0.14), with 1 Mn at 1.85 Å and 1 O at 1.41 Å. Form C, which is 0.18 eV higher, is at (0.05, 0.05, 0.20), with 3 Y at 2.19 Å and 1 O at 1.47 Å. Form D, which is 0.34 eV higher, is at (0.01, 0.24, 0.45), with 3 Y at 2.18 to 2.45 Å, 1 O at 1.46 Å and 1 more O at 2.18 Å. Energies are counted from the interstitial's lowest form. The interstitial's lowest hops are one from form A to form B, of 0.86 Å along ⟨100⟩, with its saddle at 0.33 eV; one from form B to form D, of 1.67 Å, at 0.53 eV; one from form C to form D, of 0.78 Å along ⟨110⟩, at 0.71 eV; one from form C to form C, in which 2 atoms move together, by 1.32 and 1.32 Å, at 0.86 eV; one from form B to form B, of 1.93 Å, at 0.95 eV. Of 27 candidate hops, 17 were followed to a saddle, and 10 of those proved to be several hops in a row. The search dropped 8 of the 27 beforehand, for lying over about 5 eV halfway or for sliding to another resting place. As the potential relaxes them, without DFT, the hops that it followed to a saddle cross the crystal in all three directions at 0.86 eV. That figure doesn't count as a value. Every barrier, place, length and energy here, but the perfect crystal's, comes from structures that the learned potential relaxed and DFT didn't. In the supercell the potential has 0.84 eV for the saddle that limits its own easiest path, and on the same structures, with no atom moved, a second potential, MACE-MPA-0, has 0.46 eV."]}, "run_times": {"this_calculation": ["The learned potential PET-OMat, relaxations and nudged elastic bands for an interstitial's hops, then single points of the smaller cell in MACE-MPA-0 (89 atoms, at least 17 paths, minima and saddles relaxed again with 177 atoms): 3.3 h on 16 vCPUs (AMD EPYC)."]}}